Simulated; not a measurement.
{"formula": "AgCoS2", "space_group": "R-3m", "property": "Bader charges", "method": {"name": "r²SCAN, with Bader's analysis of the density", "program": "our DFT code", "known_error": "In our tests on over 100 crystals, our DFT code's and VASP's mean charges of an element differed by 0.01 e in the median, and by about 0.3 e at most, in perchlorates, where our DFT code's match a calculation with all the electrons."}, "notes": ["A Bader charge is not an oxidation state: in a salt it's usually smaller, and in an alloy it also counts how the atoms share the space.", "Our own script averages the atoms' charges, and gives any maximum of the density on a bond between two like atoms of a non-metal or metalloid to those atoms.", "The remaining notes are on the crystal's structure and ground state.", "r²SCAN puts Cu's and Ag's filled d levels too high, so such a compound's gap is typically 0.6 to 1.1 eV too narrow, and can close."], "structure": {"cell": {"a": 3.349, "c": 21.201}, "sites": [["Ag", "3a", 0, 0, 0], ["Co", "3b", 0, 0, 0.5], ["S", "6c", 0, 0, 0.1125]], "relaxed_in": "r²SCAN", "starting_structure": "a calculated one from the Open Quantum Materials Database"}, "values": {"mean_charges_e": {"Ag": 0.3, "Co": 0.82, "S": -0.56}, "mean_basin_volumes_Å3": {"Ag": 22.4, "Co": 9.0, "S": 18.6}}, "ground_state": {"method": "r²SCAN", "program": "our DFT code", "energy_above_hull_meV_per_atom": 0, "magnetic_order": "none"}, "run_times": {"this_property": ["Our DFT code, r²SCAN single point with Bader charges (4 atoms, 722 k-points): 8 s on 4 vCPUs (AMD EPYC)."]}}